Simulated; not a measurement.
{"material": "amorphous Ta₀.₉B₀.₁O₂.₄ on Si", "family": "amorphous insulators on silicon, germanium and other cubic channels", "design": {"channel": "Si", "host": "Ta", "guest": "B", "share": 0.1, "nitrogen": 0}, "what": "one periodic stack of amorphous Ta₀.₉B₀.₁O₂.₄ and Si(001), with two interfaces", "formula": "Ta29B3O93Si88", "method": "A stack is periodic, with two abrupt interfaces on Si(001), and has no native oxide, interlayer, hydrogen or fixed charge. The insulator has just enough extra anions to take the electrons of the faces' cut bonds. The insulator was melted and quenched between the faces by the learned potential PET-MAD, with every mass set to 25 u, under restraints that keep the channel whole, its back bonds free of anions, the anions apart and the film unpolarised. Then r²SCAN relaxed it for up to about eight steps at one k-point, with the channel's inner planes held, and lined up the two sides by the potentials at their atoms. The insulator's edges are medians over 6 cells of the glass alone, which PET-MAD quenched and r²SCAN relaxed. They are from PBE0 with 1/ε∞ of exact exchange, in one snapshot of PET-MAD's zero-point and 300 K vibrations. The channel's edges are HSE06's at r²SCAN's lattice, with the valence edge raised as spin–orbit coupling raises r²SCAN's. The code is our DFT code, but for the channel's lattice and spin–orbit shift and the glass's ε∞, which are VASP's.", "check_against_measurements": {"summary": "This method failed its check, against internal photoemission from one group on 12 channels and photoemission from seven groups on silicon. Between channels, a change in the insulator's conduction edge over the channel's valence edge was 0.68 eV off (root mean square), where 0.5 was allowed and predicting no change gives 0.70. A change of insulator was 0.69 eV off for electrons, against 0.64, and 0.87 for holes, against 0.92. Without silica, both were about twice as far off as predicting no change. Against internal photoemission, the conduction edges of insulators other than silica lay 0.5 eV too low on silicon, on average, and 0.5 eV too high on germanium. Barriers for holes were 0.7 eV too high on average, and Al₂O₃'s and HfO₂'s on silicon 0.9 to 2.3 eV too high. Nine of the alloy channels weren't compared, SiGe among them. The channel's gap, which the barrier for electrons subtracts, is unchecked, as are the density, the permittivity and the bonds.", "properties": {}}, "caveats": ["The potential feels no long-range field, and it sets where the ions near the interface end up, and so the interface's dipole. Melting eight pairs again in r²SCAN moved their mean barriers by up to 0.7 eV, and the standard errors leave that out.", "A stack has a gap if r²SCAN gives it over 0.3 eV at its one k-point. The others are averaged in, and the mean is unsound if they are the majority.", "By our own rule, a cell is partly crystallised if its cations' strongest Bragg peak is over half a perfect crystal's. Glassy ones have 0.15 to 0.4 of it, and some lie between.", "The hybrid's gaps of these glasses can miss those of real films by about 2 eV either way. Silica's is 9.9 eV against a measured 8.9 (Afanas'ev and Stesmans, 2000)."], "against_photoemission": "This very pair wasn't compared. In the check's Ta₂O₅ on Si, the barrier for holes is 0.53 eV above one group's measured value. This design may miss by another amount.", "this_stack": {"electron_barrier_ev": 1.305, "hole_barrier_ev": 3.169, "r2scan_gap_at_one_k_point_ev": 1.309}, "mean_of_all_stacks": {"electron_barrier_ev": 0.536, "hole_barrier_ev": 3.937, "percent_with_a_gap": 80.0}, "partly_crystallised": false, "strongest_bragg_peak_of_the_cations": 0.207, "mean_atom_of_the_channel_faces": {"bonds_to_insulator_anions": 2.0, "bonds_to_insulator_cations": 0.0, "bonds_along_the_face": 0.0, "share_with_under_four_bonds": 0.0}, "largest_force_left_ev_angstrom": 0.086, "quench_ps": 14.1, "structure_from_learned_potential": {"lattice_angstrom": [[10.88, 0.0, 0.0], [0.0, 10.88, 0.0], [0.0, 0.0, 31.128]], "sites_fractional": [["Si", 0.018, 0.0074, 0.4313], ["Si", 0.2222, 0.2171, 0.4354], ["Si", 0.0225, 0.5203, 0.4393], ["Si", 0.2233, 0.7324, 0.4364], ["Si", 0.5376, 0.0243, 0.4371], ["Si", 0.7506, 0.2265, 0.429], ["Si", 0.5281, 0.5197, 0.4399], ["Si", 0.739, 0.7254, 0.44], ["Si", 0.1248, 0.3728, 0.3953], ["Si", 0.379, 0.1208, 0.3953], ["Si", 0.1275, 0.8696, 0.3894], ["Si", 0.3775, 0.6235, 0.3977], ["Si", 0.6299, 0.3767, 0.3941], ["Si", 0.883, 0.1168, 0.3868], ["Si", 0.632, 0.8703, 0.3956], ["Si", 0.8778, 0.6214, 0.3947], ["Si", 0.0027, 0.2543, 0.3484], ["Si", 0.2551, 0.9992, 0.3493], ["Si", 0.9965, 0.7474, 0.3489], ["Si", 0.2523, 0.4993, 0.3517], ["Si", 0.4998, 0.2514, 0.3509], ["Si", 0.7482, 0.9943, 0.3483], ["Si", 0.499, 0.7503, 0.3518], ["Si", 0.7525, 0.5001, 0.3498], ["Si", 0.125, 0.125, 0.3058], ["Si", 0.375, 0.375, 0.3058], ["Si", 0.125, 0.625, 0.3058], ["Si", 0.375, 0.875, 0.3058], ["Si", 0.625, 0.125, 0.3058], ["Si", 0.875, 0.375, 0.3058], ["Si", 0.625, 0.625, 0.3058], ["Si", 0.875, 0.875, 0.3058], ["Si", 0.0, 0.0, 0.2621], ["Si", 0.25, 0.25, 0.2621], ["Si", 0.0, 0.5, 0.2621], ["Si", 0.25, 0.75, 0.2621], ["Si", 0.5, 0.0, 0.2621], ["Si", 0.75, 0.25, 0.2621], ["Si", 0.5, 0.5, 0.2621], ["Si", 0.75, 0.75, 0.2621], ["Si", 0.125, 0.375, 0.2184], ["Si", 0.375, 0.125, 0.2184], ["Si", 0.125, 0.875, 0.2184], ["Si", 0.375, 0.625, 0.2184], ["Si", 0.625, 0.375, 0.2184], ["Si", 0.875, 0.125, 0.2184], ["Si", 0.625, 0.875, 0.2184], ["Si", 0.875, 0.625, 0.2184], ["Si", 0.0, 0.25, 0.1748], ["Si", 0.25, 0.0, 0.1748], ["Si", 0.0, 0.75, 0.1748], ["Si", 0.25, 0.5, 0.1748], ["Si", 0.5, 0.25, 0.1748], ["Si", 0.75, 0.0, 0.1748], ["Si", 0.5, 0.75, 0.1748], ["Si", 0.75, 0.5, 0.1748], ["Si", 0.125, 0.125, 0.1311], ["Si", 0.375, 0.375, 0.1311], ["Si", 0.125, 0.625, 0.1311], ["Si", 0.375, 0.875, 0.1311], ["Si", 0.625, 0.125, 0.1311], ["Si", 0.875, 0.375, 0.1311], ["Si", 0.625, 0.625, 0.1311], ["Si", 0.875, 0.875, 0.1311], ["Si", 0.9938, 0.0038, 0.0848], ["Si", 0.2422, 0.2536, 0.0877], ["Si", 0.9969, 0.5064, 0.0854], ["Si", 0.2391, 0.7542, 0.0857], ["Si", 0.4987, 0.0052, 0.0882], ["Si", 0.7444, 0.2499, 0.0861], ["Si", 0.4945, 0.5077, 0.0889], ["Si", 0.7462, 0.7515, 0.087], ["Si", 0.1179, 0.375, 0.0421], ["Si", 0.3708, 0.1305, 0.0461], ["Si", 0.1096, 0.8754, 0.0386], ["Si", 0.3678, 0.6268, 0.0446], ["Si", 0.6128, 0.3811, 0.046], ["Si", 0.86, 0.1206, 0.0392], ["Si", 0.6179, 0.8763, 0.0448], ["Si", 0.868, 0.633, 0.0404], ["Si", 0.9616, 0.2753, 0.0004], ["Si", 0.2668, 0.9861, 0.0039], ["Si", 0.9574, 0.777, 0.9906], ["Si", 0.2654, 0.4832, 0.0009], ["Si", 0.4697, 0.2791, 0.0026], ["Si", 0.7417, 0.9784, 0.9941], ["Si", 0.4687, 0.7767, 0.0029], ["Si", 0.7526, 0.4844, 0.0024], ["Ta", 0.5457, 0.8459, 0.5871], ["O", 0.678, 0.8661, 0.5484], ["O", 0.9952, 0.3525, 0.7531], ["O", 0.9141, 0.7515, 0.5685], ["O", 0.3993, 0.8233, 0.5581], ["O", 0.8836, 0.3177, 0.5734], ["O", 0.9312, 0.7941, 0.8312], ["O", 0.495, 0.8899, 0.729], ["O", 0.9825, 0.6036, 0.8633], ["O", 0.4322, 0.3826, 0.8413], ["O", 0.2023, 0.4433, 0.8914], ["Ta", 0.8854, 0.8757, 0.5249], ["O", 0.8052, 0.4339, 0.7923], ["O", 0.9534, 0.2689, 0.8778], ["Ta", 0.8358, 0.2695, 0.7571], ["O", 0.9857, 0.4394, 0.9254], ["Ta", 0.8868, 0.0128, 0.6742], ["O", 0.1188, 0.1112, 0.4458], ["Ta", 0.0369, 0.254, 0.6011], ["O", 0.9675, 0.4761, 0.4862], ["O", 0.1686, 0.7133, 0.5612], ["O", 0.0694, 0.398, 0.6305], ["O", 0.6732, 0.9305, 0.8063], ["B", 0.9796, 0.3154, 0.9173], ["O", 0.1648, 0.1184, 0.731], ["Ta", 0.2307, 0.8585, 0.5378], ["O", 0.5765, 0.6935, 0.6113], ["O", 0.399, 0.2907, 0.55], ["O", 0.842, 0.1798, 0.8071], ["O", 0.5445, 0.2139, 0.9634], ["Ta", 0.6792, 0.5334, 0.808], ["O", 0.2741, 0.0365, 0.5325], ["Ta", 0.3199, 0.1942, 0.71], ["O", 0.4748, 0.2555, 0.6858], ["O", 0.7279, 0.6952, 0.8061], ["Ta", 0.3239, 0.513, 0.8577], ["O", 0.647, 0.128, 0.4458], ["O", 0.5071, 0.9106, 0.6446], ["O", 0.223, 0.8706, 0.7146], ["Ta", 0.6223, 0.9724, 0.6898], ["O", 0.5413, 0.0363, 0.5776], ["O", 0.0925, 0.6355, 0.642], ["O", 0.8135, 0.0366, 0.5322], ["Ta", 0.3194, 0.8798, 0.6664], ["O", 0.3078, 0.5109, 0.6145], ["O", 0.5551, 0.5027, 0.7679], ["Ta", 0.1163, 0.97, 0.7547], ["O", 0.6559, 0.5186, 0.8674], ["O", 0.0066, 0.7082, 0.9474], ["O", 0.0453, 0.0506, 0.8042], ["Ta", 0.2702, 0.0543, 0.9022], ["O", 0.6792, 0.7609, 0.8891], ["B", 0.9723, 0.6755, 0.8285], ["O", 0.6471, 0.0229, 0.9551], ["O", 0.3661, 0.8798, 0.9889], ["Ta", 0.5217, 0.9892, 0.779], ["O", 0.9703, 0.1295, 0.6344], ["O", 0.9606, 0.8846, 0.64], ["O", 0.1513, 0.5467, 0.7181], ["Ta", 0.4656, 0.5695, 0.6381], ["O", 0.2239, 0.0627, 0.9613], ["O", 0.1255, 0.625, 0.4504], ["O", 0.3729, 0.6467, 0.8182], ["O", 0.1786, 0.8419, 0.7968], ["Ta", 0.0548, 0.7674, 0.6078], ["O", 0.5302, 0.4762, 0.5859], ["Ta", 0.5296, 0.3976, 0.7163], ["O", 0.8506, 0.3747, 0.9936], ["O", 0.2244, 0.3169, 0.684], ["O", 0.2804, 0.8928, 0.8877], ["O", 0.098, 0.0694, 0.8871], ["Ta", 0.6006, 0.62, 0.9159], ["O", 0.9544, 0.9363, 0.4704], ["Ta", 0.0885, 0.5761, 0.9139], ["O", 0.4849, 0.4587, 0.4857], ["O", 0.7287, 0.0588, 0.6499], ["O", 0.5964, 0.4979, 0.6716], ["O", 0.8771, 0.1535, 0.7152], ["O", 0.6937, 0.53, 0.9562], ["O", 0.9977, 0.2354, 0.9513], ["O", 0.3687, 0.3804, 0.9843], ["O", 0.2045, 0.1983, 0.6001], ["Ta", 0.7661, 0.8401, 0.8441], ["O", 0.621, 0.0811, 0.7363], ["B", 0.5451, 0.0969, 0.9455], ["O", 0.8295, 0.2612, 0.4725], ["O", 0.1975, 0.561, 0.9639], ["Ta", 0.6361, 0.0561, 0.5307], ["O", 0.8031, 0.7673, 0.4846], ["O", 0.6834, 0.3204, 0.7315], ["O", 0.3418, 0.0562, 0.6739], ["Ta", 0.4073, 0.2311, 0.8124], ["O", 0.0002, 0.6297, 0.7882], ["O", 0.2072, 0.8782, 0.6197], ["O", 0.2096, 0.4588, 0.8063], ["O", 0.5499, 0.1472, 0.8176], ["O", 0.0587, 0.914, 0.5433], ["Ta", 0.2936, 0.7924, 0.8358], ["Ta", 0.8598, 0.3713, 0.5174], ["O", 0.4415, 0.5688, 0.9011], ["O", 0.7612, 0.8849, 0.6998], ["Ta", 0.2496, 0.2024, 0.5404], ["Ta", 0.957, 0.106, 0.8523], ["O", 0.2999, 0.1622, 0.8535], ["O", 0.6338, 0.2307, 0.5324], ["O", 0.6284, 0.6274, 0.4505], ["O", 0.8409, 0.9879, 0.8697], ["O", 0.3731, 0.093, 0.7669], ["O", 0.7155, 0.4532, 0.5212], ["O", 0.9796, 0.9375, 0.7238], ["O", 0.5221, 0.9914, 0.4882], ["O", 0.8487, 0.8792, 0.9775], ["O", 0.2106, 0.6678, 0.875], ["O", 0.3877, 0.3174, 0.7567], ["Ta", 0.0864, 0.4914, 0.7687], ["Ta", 0.2018, 0.4836, 0.6614], ["O", 0.5332, 0.724, 0.9598], ["O", 0.0793, 0.2562, 0.5374], ["O", 0.4285, 0.8915, 0.8196], ["O", 0.4487, 0.0642, 0.9202], ["O", 0.3774, 0.7155, 0.6578], ["Ta", 0.5413, 0.3836, 0.5377], ["O", 0.2712, 0.2631, 0.4811], ["O", 0.2549, 0.8101, 0.4803], ["O", 0.379, 0.494, 0.6894]]}, "structure_after_r2scan": {"lattice_angstrom": [[10.88, 0.0, 0.0], [0.0, 10.88, 0.0], [0.0, 0.0, 31.128]], "sites_fractional": [["Si", 0.0253, 0.0083, 0.4318], ["Si", 0.2257, 0.2203, 0.4349], ["Si", 0.027, 0.5244, 0.439], ["Si", 0.2271, 0.7341, 0.435], ["Si", 0.5413, 0.0228, 0.4372], ["Si", 0.7537, 0.2261, 0.4309], ["Si", 0.5334, 0.5232, 0.4406], ["Si", 0.7437, 0.7267, 0.4391], ["Si", 0.1262, 0.3743, 0.3954], ["Si", 0.3831, 0.1226, 0.396], ["Si", 0.1304, 0.8711, 0.3888], ["Si", 0.3814, 0.6237, 0.3979], ["Si", 0.6321, 0.3763, 0.3957], ["Si", 0.8846, 0.1162, 0.3884], ["Si", 0.6353, 0.8715, 0.3954], ["Si", 0.8803, 0.6218, 0.3944], ["Si", 0.0029, 0.2544, 0.3487], ["Si", 0.2577, 0.0015, 0.3492], ["Si", 0.9981, 0.7488, 0.3485], ["Si", 0.2534, 0.5007, 0.3515], ["Si", 0.5023, 0.2526, 0.351], ["Si", 0.7502, 0.9963, 0.3483], ["Si", 0.5009, 0.7511, 0.3515], ["Si", 0.7534, 0.4997, 0.3499], ["Si", 0.125, 0.125, 0.3058], ["Si", 0.375, 0.375, 0.3058], ["Si", 0.125, 0.625, 0.3058], ["Si", 0.375, 0.875, 0.3058], ["Si", 0.625, 0.125, 0.3058], ["Si", 0.875, 0.375, 0.3058], ["Si", 0.625, 0.625, 0.3058], ["Si", 0.875, 0.875, 0.3058], ["Si", 0.0, 0.0, 0.2621], ["Si", 0.25, 0.25, 0.2621], ["Si", 0.0, 0.5, 0.2621], ["Si", 0.25, 0.75, 0.2621], ["Si", 0.5, 0.0, 0.2621], ["Si", 0.75, 0.25, 0.2621], ["Si", 0.5, 0.5, 0.2621], ["Si", 0.75, 0.75, 0.2621], ["Si", 0.125, 0.375, 0.2184], ["Si", 0.375, 0.125, 0.2184], ["Si", 0.125, 0.875, 0.2184], ["Si", 0.375, 0.625, 0.2184], ["Si", 0.625, 0.375, 0.2184], ["Si", 0.875, 0.125, 0.2184], ["Si", 0.625, 0.875, 0.2184], ["Si", 0.875, 0.625, 0.2184], ["Si", 0.0, 0.25, 0.1748], ["Si", 0.25, 0.0, 0.1748], ["Si", 0.0, 0.75, 0.1748], ["Si", 0.25, 0.5, 0.1748], ["Si", 0.5, 0.25, 0.1748], ["Si", 0.75, 0.0, 0.1748], ["Si", 0.5, 0.75, 0.1748], ["Si", 0.75, 0.5, 0.1748], ["Si", 0.125, 0.125, 0.1311], ["Si", 0.375, 0.375, 0.1311], ["Si", 0.125, 0.625, 0.1311], ["Si", 0.375, 0.875, 0.1311], ["Si", 0.625, 0.125, 0.1311], ["Si", 0.875, 0.375, 0.1311], ["Si", 0.625, 0.625, 0.1311], ["Si", 0.875, 0.875, 0.1311], ["Si", 0.9954, 0.0026, 0.0851], ["Si", 0.2434, 0.2528, 0.0878], ["Si", 0.9983, 0.5049, 0.0857], ["Si", 0.2415, 0.7526, 0.0858], ["Si", 0.4999, 0.0041, 0.0885], ["Si", 0.7461, 0.2493, 0.0864], ["Si", 0.4961, 0.5066, 0.0892], ["Si", 0.748, 0.7501, 0.0875], ["Si", 0.1195, 0.3746, 0.0419], ["Si", 0.373, 0.1297, 0.0463], ["Si", 0.1122, 0.8743, 0.0391], ["Si", 0.371, 0.6255, 0.0445], ["Si", 0.6157, 0.381, 0.0464], ["Si", 0.863, 0.1206, 0.0396], ["Si", 0.6208, 0.8754, 0.0455], ["Si", 0.8702, 0.6316, 0.0409], ["Si", 0.9635, 0.2754, 0.0006], ["Si", 0.27, 0.9841, 0.0048], ["Si", 0.9624, 0.7741, 0.9922], ["Si", 0.2691, 0.4814, 0.0015], ["Si", 0.4736, 0.2779, 0.0037], ["Si", 0.748, 0.976, 0.9962], ["Si", 0.4732, 0.7757, 0.0037], ["Si", 0.7556, 0.4842, 0.0027], ["Ta", 0.558, 0.8497, 0.5827], ["O", 0.6943, 0.8658, 0.5458], ["O", 0.0053, 0.3591, 0.7519], ["O", 0.9221, 0.7503, 0.569], ["O", 0.4099, 0.8277, 0.5548], ["O", 0.8919, 0.3284, 0.5747], ["O", 0.941, 0.7967, 0.8312], ["O", 0.5112, 0.8895, 0.7273], ["O", 0.9857, 0.6057, 0.8642], ["O", 0.4397, 0.3809, 0.8406], ["O", 0.2128, 0.4455, 0.8913], ["Ta", 0.8929, 0.8748, 0.5245], ["O", 0.8137, 0.4332, 0.7943], ["O", 0.9746, 0.2673, 0.8768], ["Ta", 0.848, 0.2753, 0.7572], ["O", 0.9968, 0.4383, 0.925], ["Ta", 0.8966, 0.0196, 0.6739], ["O", 0.1234, 0.1143, 0.4467], ["Ta", 0.0446, 0.2636, 0.6015], ["O", 0.9737, 0.4821, 0.4865], ["O", 0.1819, 0.7175, 0.5603], ["O", 0.0797, 0.4068, 0.632], ["O", 0.6834, 0.9325, 0.8036], ["B", 0.9918, 0.3143, 0.917], ["O", 0.1792, 0.1216, 0.7247], ["Ta", 0.241, 0.8621, 0.5361], ["O", 0.5849, 0.6957, 0.6072], ["O", 0.4074, 0.2931, 0.549], ["O", 0.8543, 0.1827, 0.8062], ["O", 0.5532, 0.2132, 0.9654], ["Ta", 0.6886, 0.536, 0.8082], ["O", 0.2766, 0.0414, 0.5328], ["Ta", 0.3379, 0.2009, 0.7085], ["O", 0.4889, 0.268, 0.6829], ["O", 0.7404, 0.6967, 0.8056], ["Ta", 0.3337, 0.5134, 0.857], ["O", 0.654, 0.1246, 0.4515], ["O", 0.5239, 0.9103, 0.6409], ["O", 0.2367, 0.876, 0.7125], ["Ta", 0.628, 0.9879, 0.6863], ["O", 0.5569, 0.0372, 0.5737], ["O", 0.1097, 0.6461, 0.6404], ["O", 0.8242, 0.0385, 0.5301], ["Ta", 0.3357, 0.8833, 0.6648], ["O", 0.322, 0.5186, 0.6138], ["O", 0.5641, 0.5054, 0.7683], ["Ta", 0.1324, 0.9774, 0.7521], ["O", 0.661, 0.523, 0.8671], ["O", 0.0129, 0.7061, 0.9487], ["O", 0.0671, 0.0654, 0.8016], ["Ta", 0.2828, 0.0499, 0.9031], ["O", 0.6873, 0.7658, 0.888], ["B", 0.9803, 0.6772, 0.829], ["O", 0.6562, 0.0222, 0.9566], ["O", 0.3697, 0.8783, 0.9902], ["Ta", 0.5307, 0.9879, 0.777], ["O", 0.9803, 0.1381, 0.635], ["O", 0.9726, 0.8924, 0.64], ["O", 0.1661, 0.554, 0.7171], ["Ta", 0.482, 0.5741, 0.637], ["O", 0.2287, 0.058, 0.9612], ["O", 0.1285, 0.6299, 0.4509], ["O", 0.3833, 0.649, 0.8183], ["O", 0.1904, 0.8498, 0.7959], ["Ta", 0.0645, 0.7764, 0.6055], ["O", 0.5452, 0.4693, 0.5882], ["Ta", 0.5436, 0.4065, 0.7152], ["O", 0.8532, 0.3751, 0.9926], ["O", 0.2423, 0.3237, 0.6827], ["O", 0.2984, 0.8881, 0.8885], ["O", 0.1094, 0.0596, 0.8857], ["Ta", 0.6076, 0.6255, 0.916], ["O", 0.975, 0.9348, 0.4731], ["Ta", 0.0965, 0.5778, 0.9136], ["O", 0.49, 0.4653, 0.4871], ["O", 0.7397, 0.0722, 0.6486], ["O", 0.6132, 0.5113, 0.6726], ["O", 0.8867, 0.1568, 0.7155], ["O", 0.6979, 0.5337, 0.9566], ["O", 0.0012, 0.2346, 0.9514], ["O", 0.3715, 0.3774, 0.985], ["O", 0.2126, 0.2092, 0.5998], ["Ta", 0.7752, 0.8437, 0.8428], ["O", 0.6184, 0.0922, 0.7342], ["B", 0.5548, 0.0967, 0.9474], ["O", 0.8363, 0.2638, 0.4732], ["O", 0.2048, 0.5599, 0.9637], ["Ta", 0.6485, 0.061, 0.5257], ["O", 0.8141, 0.7688, 0.483], ["O", 0.6964, 0.3277, 0.7308], ["O", 0.3763, 0.0564, 0.6757], ["Ta", 0.4155, 0.2274, 0.8123], ["O", 0.0132, 0.6307, 0.7892], ["O", 0.2235, 0.8856, 0.6189], ["O", 0.2204, 0.4598, 0.8053], ["O", 0.558, 0.1456, 0.8176], ["O", 0.0663, 0.9138, 0.5483], ["Ta", 0.3026, 0.7943, 0.8351], ["Ta", 0.8686, 0.376, 0.5175], ["O", 0.4488, 0.5715, 0.9008], ["O", 0.7669, 0.901, 0.6992], ["Ta", 0.2553, 0.2085, 0.5395], ["Ta", 0.974, 0.1067, 0.8505], ["O", 0.3127, 0.1595, 0.855], ["O", 0.6432, 0.2347, 0.5323], ["O", 0.6327, 0.6315, 0.4523], ["O", 0.8532, 0.9915, 0.8669], ["O", 0.377, 0.0909, 0.7674], ["O", 0.7233, 0.4568, 0.5209], ["O", 0.9919, 0.9432, 0.7237], ["O", 0.5256, 0.9836, 0.488], ["O", 0.854, 0.8767, 0.9791], ["O", 0.2154, 0.6684, 0.8736], ["O", 0.4025, 0.3148, 0.7553], ["Ta", 0.0994, 0.4965, 0.7673], ["Ta", 0.2147, 0.4922, 0.6602], ["O", 0.5382, 0.7281, 0.9595], ["O", 0.0841, 0.2633, 0.5377], ["O", 0.4386, 0.8924, 0.8183], ["O", 0.458, 0.0632, 0.9223], ["O", 0.394, 0.7203, 0.6581], ["Ta", 0.5505, 0.3859, 0.5376], ["O", 0.2744, 0.2697, 0.4806], ["O", 0.2596, 0.8151, 0.4786], ["O", 0.3934, 0.5004, 0.6888]]}, "definitions": "The barrier for holes is the channel's valence edge less the insulator's, and that for electrons is the insulator's conduction edge less the channel's. By our own rule, the glass's valence edge passes over one filled level for every 20 anions, which in oxides usually puts it 0.2 to 0.7 eV under the highest, and with nitrogen can put it further. Its conduction edge passes over up to as many empty levels that are spread over fewer than ten atoms.", "run_times": ["r²SCAN and HSE06 on the channel's crystal in our DFT code (8 atoms): 26 s on 16 vCPUs (Intel Xeon).", "melt, quench and vibrations of the glass with PET-MAD, 6 runs (102 atoms): 1,317 to 2,329 s each on 4 vCPUs (AMD EPYC, Intel Xeon).", "r²SCAN relaxation of the glass in our DFT code, 6 runs (102 atoms): 221 to 754 s each on 16 vCPUs (AMD EPYC, Intel Xeon).", "levels of the glass in our DFT code, once with HSE06 and twice with dielectric-dependent PBE0, 6 runs (102 atoms): 272 to 365 s each on 16 vCPUs (AMD EPYC, Intel Xeon).", "melt and quench of the insulator on the channel with PET-MAD, 10 runs (213 atoms): 473 to 894 s each on 16 vCPUs (Intel Xeon).", "r²SCAN relaxation of the stack in our DFT code, 10 runs (213 atoms): 121 to 299 s each on 16 vCPUs (AMD EPYC, Intel Xeon)."]}